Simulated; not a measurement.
{"formula": "Mg2Mn3O7", "space_group": "P-1", "property": "effective masses", "method": {"name": "r²SCAN+U without spin–orbit coupling or phonons, as the bare bands' conductivity masses, averaged over each edge's carriers at 300 K", "program": "The DFT code and BoltzTraP2 26.3.1"}, "notes": ["A carrier's mass is the harmonic mean over directions.", "The distance to the next band is the least at one k-point, among the states within 0.1 eV of the edge.", "The moments are held in their order, which a real crystal may have lost at 300 K. Another order, even of nearly the same energy, can halve or double a heavy mass.", "Values are capped at 50 mₑ. A heavier mass is only rough, and the interpolation's noise can make it far too light.", "These masses can depend strongly on the U, and with the same U two codes differed by a quarter in one of our tests. Real carriers in such a crystal may hop as small polarons, which are left out.", "The remaining notes are on the crystal's structure and ground state.", "In our tests on oxides, the gap in r²SCAN with a U missed measured ones by 0.5 eV on average, and was about as often too wide as too narrow.", "r²SCAN+U can choose the wrong magnetic order, or give one to a crystal that really has none."], "caution": "Some of these results are doubtful; see the notes after them.", "values": {"electron_mass_mₑ": 1.4, "electron_masses_by_direction_mₑ": {"at 12° from [11−1]": 1.0, "at 25° from the normal to the bc plane": 1.7, "at 10° from [011]": 1.9}, "electron_density_of_states_mass_mₑ": 1.3, "effective_density_of_conduction_states_at_300_K_per_cm3": 3.7e+19, "distance_to_the_next_conduction_band_of_its_spin_eV": 0.19, "hole_mass_mₑ": 6.8, "hole_masses_by_direction_mₑ": {"at 3° from b": 2.7, "at 3° from the normal to the bc plane": 19, "at 15° from the normal to the ab plane": "over 50"}, "hole_density_of_states_mass_mₑ": 6.2, "effective_density_of_valence_states_at_300_K_per_cm3": 3.9e+20, "distance_to_the_next_valence_band_of_its_spin_eV": 0.09}, "structure": {"cell": {"a": 6.024, "b": 6.471, "c": 7.727, "alpha": 114.34, "beta": 98.19, "gamma": 104.45}, "sites": [["Mg", "2i", 0.1606, 0.1617, 0.4363], ["Mg", "2i", 0.3215, 0.1939, 0.0334], ["Mn", "2i", 0.0792, 0.5831, 0.7264], ["Mn", "2i", 0.2238, 0.7142, 0.1433], ["Mn", "2i", 0.3588, 0.86, 0.5786], ["O", "2i", 0.0837, 0.7969, 0.3769], ["O", "2i", 0.0994, 0.3754, 0.0888], ["O", "2i", 0.168, 0.9243, 0.7561], ["O", "2i", 0.2299, 0.5241, 0.5181], ["O", "2i", 0.3498, 0.6372, 0.9328], ["O", "2i", 0.352, 0.0658, 0.2319], ["O", "2i", 0.463, 0.1818, 0.6137]], "relaxed_in": "r²SCAN+U (U = 1.7 eV on Mn)", "starting_structure": "a calculated one from the Materials Project"}, "ground_state": {"method": "r²SCAN+U", "program": "dft", "energy_above_hull_meV_per_atom": 51, "magnetic_order": "antiferromagnetic"}, "notes_on_the_results": {"notes": ["Holes: 2.70 mₑ at 3° from b, 18.6 at 3° from the normal to the bc plane and 55 at 15° from the normal to the ab plane, with a harmonic mean of 6.78. Their density-of-states mass, with all bands and valleys, is 6.22 mₑ. At the edge's own wavevector, the next band of its spin lies 0.19 eV lower. Among the states within 0.1 eV of the edge, that vertical distance falls to about 0.09 eV.", "The gap of these bands, 0.92 eV, is well under HSE06's, 2.19, but HSE06 can overstate the gaps of such compounds, so either may be the nearer.", "The magnetic cell is twice as large as the crystal's primitive cell. That folds the bands, so the next band can be the same one, brought from another wavevector."], "on_the_method": {"known_error": "We have no test on magnets or on bands as narrow as its holes', whose masses depend strongly on the functional and the U, and whose real carriers often hop as small polarons."}}, "run_times": {"this_property": ["r²SCAN+U single point with band energies, 7 runs (48 atoms, 96 k-points, spin-polarised): from 1.9 min (bands at 62 k-points) to 4.6 min (bands at 290 k-points) on 16 vCPUs (AMD EPYC), summing to 23 min.", "BoltzTraP2, band interpolation and Boltzmann transport (48 atoms, 16 bands, 396 irreducible k-points): 8 s on 4 vCPUs (AMD EPYC).", "Together these used 6.2 vCPU-hours."]}}